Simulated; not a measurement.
{"formula": "Bi6ZnO7(PO4)2", "space_group": "C2", "property": "point defect", "of": {"defect": "interstitial O"}, "method": {"name": "r²SCAN supercell at one k-point, searched from several starting structures in PBEsol, relaxed in VASP, given its energies by single points in our DFT code, corrected for its size, and set against HSE06's band edges", "program": "VASP 6.6.1 for the supercells' structures, with our DFT code for their energies, our DFT code for the band edges and the permittivity, and pydefect 0.10.1 for the correction", "known_error": "This sort of defect wasn't checked systematically, but donors' levels deeper than 0.1 eV were 0.4 eV from measured ones on average, and anion vacancies' 0.6 eV; formation energies were 0.5 eV off for Schottky and Frenkel pairs, nearly all in halides, and a like calculation of neutral oxygen vacancies was 0.8 eV off. All those tests but the oxygen vacancies' had VASP's energies for the supercells, and not our DFT code's. The cells weren't relaxed again in our DFT code, which would usually change the energies only slightly."}, "notes": ["Charges from +4 to −2 were calculated, in a supercell of 144 atoms whose images lie 11.2 Å apart. There, at one mean-value k-point, away from Γ, VASP relaxed 23 defect structures with PBEsol, and then, with r²SCAN, the best at each charge that the defect held. A relaxation stops, often at its first step in the second functional, once it is predicted to gain under 4 meV more in the first or 8 meV in the second, and that gain is counted. One that runs out of steps may have up to 50 meV left. The size correction (after Kumagai and Oba) uses a static permittivity of 20 to 38 by axis.", "The remaining notes are on the crystal's structure and ground state.", "With spin–orbit coupling a gap in r²SCAN is usually too narrow, so it needn't be nearer the real one than the gap without."], "caution": "The crystal's structure or ground state is in some doubt; see the notes after the results.", "values": {"host_band_gap_eV": 4.06, "stable_charges": [3, 2, 1, 0, -2], "transition_levels": [{"charges": "+3/+2", "above_valence_band_eV": 0.8, "below_conduction_band_eV": 3.26}, {"charges": "+2/+1", "above_valence_band_eV": 0.89, "below_conduction_band_eV": 3.17}, {"charges": "+1/0", "above_valence_band_eV": 1.05, "below_conduction_band_eV": 3.01}, {"charges": "0/-2", "above_valence_band_eV": 1.44, "below_conduction_band_eV": 2.62}], "formation_energy_with_fermi_level_at_valence_band_top_eV": {"+3": -0.15, "+2": 0.65, "+1": 1.54, "0": 2.59, "-2": 5.46}, "formation_energy_with_fermi_level_in_mid_gap_eV": 1.41, "growth_for_these_energies": {"favours_the_defect": "most", "chemical_potentials_from_elements_at_0_K_eV": {"O": -1.1}, "in_equilibrium_with": ["O₂ gas at 1000 K and 1 bar"]}, "opposite_growth": {"chemical_potentials_from_elements_at_0_K_eV": {"O": -2.25}, "in_equilibrium_with": ["elemental Bi", "solid ZnO from the Materials Project", "solid BiPO₄ from the Materials Project"], "adds_to_formation_energy_eV": 1.16}, "unpaired_electrons": {"+3": 1, "+2": 0, "+1": 1, "0": 0, "-2": 0}}, "structure": {"cell": {"a": 15.232, "b": 5.456, "c": 17.123, "beta": 104.6}, "sites": [["Bi", "4c", 0.0219, 0, 0.4039], ["Bi", "4c", 0.0278, 0.543, 0.7444], ["Bi", "4c", 0.0709, 1.0072, 0.924], ["Bi", "4c", 0.0958, 0.5032, 0.0881], ["Bi", "4c", 0.1429, 0.0201, 0.244], ["Bi", "4c", 0.2083, 0.4855, 0.3904], ["Zn", "4c", 0.1893, 0.9761, 0.77], ["P", "4c", 0.1389, 0.4371, 0.5754], ["P", "4c", 0.2163, 0.4667, 0.8979], ["O", "2a", 0, 0.26, 0], ["O", "2a", 0, 0.7502, 0], ["O", "4c", 0.0229, 0.7373, 0.1612], ["O", "4c", 0.0327, 0.2333, 0.1595], ["O", "4c", 0.0516, 0.3837, 0.6044], ["O", "4c", 0.0688, 0.911, 0.7099], ["O", "4c", 0.0924, 0.7201, 0.3375], ["O", "4c", 0.0944, 0.2102, 0.3365], ["O", "4c", 0.1409, 0.2719, 0.5026], ["O", "4c", 0.1438, 0.7087, 0.5553], ["O", "4c", 0.1754, 0.6945, 0.8462], ["O", "4c", 0.176, 0.4502, 0.9706], ["O", "4c", 0.1808, 0.2386, 0.8438], ["O", "4c", 0.1795, -0.0239, 0.0835], ["O", "4c", 0.2063, 0.4034, 0.2646], ["O", "4c", 0.2222, 0.3598, 0.6449]], "relaxed_in": "r²SCAN", "starting_structure": "a calculated one from the Materials Project"}, "ground_state": {"method": "r²SCAN", "program": "our DFT code", "energy_above_hull_meV_per_atom": 0, "magnetic_order": "none"}, "notes_on_the_results": {"notes": ["Aligned by the mean electrostatic potential, HSE06's valence-band top lies 0.60 eV below r²SCAN's, and its conduction-band bottom 0.22 eV above r²SCAN's, whose gap is 3.24 eV with the supercell's settings. These values leave out spin–orbit coupling, which narrows the ground state's gap by 0.39 eV. Unless it is said below, a deep level stays put while those edges move, so its depth changes by that edge's shift.", "The formation energies and levels are from single points in our DFT code with r²SCAN, at the same k-point, on the structures that VASP relaxed: the perfect cell's and the defect's at charges of +4, +3, +2, +1, 0, −1 and −2, and also as the trapped hole distorts it. The elements' energies are our DFT code's too, as the chemical potentials are. The structures, the spins, the orbitals that decide which states count and the relaxation that follows a capture are VASP's. So are r²SCAN's own gap and band edges above.", "The level (0/−2) takes more than one electron at once (negative U), and there the charge −1 lies 0.20 eV higher with its hole self-trapped (and its self-interaction taken out).", "At a charge of −2, it has 3 Bi at 2.11 to 2.53 Å, and one O atom has moved 1.6 Å away from it. At a charge of 0, it has 1 O at 1.46 Å. At a charge of +1, with one unpaired electron and 64% of the atoms' spin on two O, it has 1 O at 1.35 Å. At a charge of +2, it has 2 O at 1.44 to 1.49 Å. At a charge of +3, with one unpaired electron and 79% of the atoms' spin on three O, it has 2 O at 1.35 to 1.39 Å, and 2 Bi atoms have moved 0.6 to 0.8 Å away from it.", "From its element at 0 K, whatever else that would form, it costs 1.10 eV less.", "The following capture's numbers are only for information, and aren't settled, since one of its two states is never stable. At a charge of −1 the defect can capture an electron from the conduction-band bottom, which frees 2.82 eV. The atoms then move, by 8.9 amu^½ Å in mass-weighted distance, and give 1.49 eV to phonons, so the emission peaks at 1.33 eV. Of that relaxation, 0.30 eV is the correction for the cell's size, mostly for the ions' polarisation beyond it. The motion and its forces are only those within the cell. By the forces that set off that motion, the phonons' mean energy is 44 meV, and so the Huang–Rhys factor is 34. That makes the band 0.60 eV wide at half its height in the cold, and 0.72 eV at 300 K. The two states' parabolas cross 0.30 eV up, which is the classical barrier to capture without light. Any error in HSE06's gap passes into these energies. This capture is at the level (−1/−2), 1.24 eV above the valence-band top and 2.82 eV below the conduction-band bottom. That isn't among the levels above, since the state at a charge of −1 misses being stable by 0.20 eV where it comes nearest. In that state the hole traps itself. 72% of its orbital is on one O, with 14% on another O nearby. The first O's 3 bonds to Bi, of 2.11 to 2.53 Å, lengthen by between 0.09 and 0.17 Å. The O moves 0.21 Å relative to those neighbours. Farther out, one O at 2.80 Å moves most, by 0.88 Å.", "With the Fermi level at the valence-band top, the formation energy is 4.22 eV at a charge of −1. By these runs that charge is never stable.", "O₂ is taken as no richer than at 1000 K and 1 bar, and all else is at 0 K. With the Fermi level less than 0.05 eV above the valence-band top, or less than 1.33 eV below the conduction-band bottom, its energy is below zero, so it would form until it had pushed the Fermi level back.", "The charges +2 and +1 are stable by 0.08 eV at most, which is within this method's error, so they may not all be stable. Each charge's spin was chosen at a k-point that splits degenerate levels, and in PBEsol unless another came close there, so a higher one may be the true one. Only its likeliest places were calculated, so a lower one may have been missed. Only the nearest neighbours are listed, so longer bonds may be left out. In such a compound of Bi, HSE06's gap may be too wide as well as too narrow, and the levels' depths err with it. The edges' error also passes into the formation energies of charged states, and of those with a shallow or localised carrier.", "The remaining notes are on the crystal's structure and ground state.", "The ground state's band edges weren't searched for again with spin–orbit coupling, so its gap with that may be too wide.", "Without spin–orbit coupling, a wide gap in r²SCAN of an oxide of Bi is typically within about 10% of the measured edge of absorption."]}, "run_times": {"this_property": ["Our DFT code, r²SCAN single point, 2 runs (48 atoms): 20 s (25 k-points) and 49 s (80 k-points) on 16 vCPUs (AMD EPYC).", "Our DFT code, r²SCAN single point, 9 runs (1 k-point): from 1.8 min (144 atoms) to 8.8 min (145 atoms, spin-polarised, charged cell) on 4 vCPUs (Intel Xeon), summing to 46 min.", "Our DFT code, HSE06 single point with band energies (48 atoms, 12 k-points, bands at 5 k-points): 7.1 min on 32 vCPUs (AMD EPYC).", "Our DFT code, r²SCAN single point with band energies (48 atoms, 36 k-points, bands at 4 k-points): 28 s on 16 vCPUs (AMD EPYC).", "Our DFT code, r²SCAN single point with band energies (48 atoms, 36 k-points, bands at 13 k-points): 4.6 min on 4 vCPUs (Intel Xeon).", "Our DFT code, r²SCAN DFPT Γ-point phonons, permittivity and Born charges with their ground state (48 atoms, 25 k-points, further k-points of its own for the field's response): 9.5 min on 16 vCPUs (AMD EPYC).", "pydefect, finite-size charge corrections, 35 runs: 2 to 17 s each on 4 vCPUs (AMD EPYC), summing to 2.4 min.", "Its runs, timed or not, include those on the perfect crystal, and any on an element, but not those behind its hull of competing phases."]}}